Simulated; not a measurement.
{"formula": "Na2RuTeO6", "space_group": "R3", "property": "band gap", "method": {"name": "HSE06, without phonons or spin–orbit coupling", "program": "dft", "known_error": "In our one test on a magnet of a 4d or 5d metal HSE06's gap was about 2 eV wider than the measured one, and in 44 magnetic insulators of 3d metals it missed by 0.7 eV on average."}, "notes": ["The least direct gap is taken within one spin.", "HSE06's band edges were sought on its k-mesh, at points where the ground state's bands lie at or near their edges, and where its own levels pointed to a narrower gap. So a place that symmetry doesn't fix is usually taken from those bands, and is only rough.", "Spin–orbit coupling, which is left out, may change this gap.", "Coordinates of k are in the reciprocal axes of the conventional cell.", "The remaining notes are on the crystal's structure and ground state.", "The magnetic orders were compared without spin–orbit coupling, which is strong on Ru, and can change which is lowest.", "r²SCAN can choose the wrong magnetic order, or give one to a crystal that really has none."], "caution": "The crystal's structure or ground state is in some doubt; see the notes after the results.", "structure": {"cell": {"a": 5.27, "c": 15.741}, "sites": [["Na", "3a", 0, 0, 0], ["Na", "3a", 0, 0, 0.2798], ["Ru", "3a", 0, 0, 0.4748], ["Te", "3a", 0, 0, 0.8008], ["O", "9b", 0.0004, 0.3855, 0.0677], ["O", "9b", 0.0582, 0.7106, 0.5412]], "relaxed_in": "r²SCAN", "starting_structure": "a calculated one, made by putting other elements into a structure from the Materials Project or the Crystallography Open Database and relaxing it with the learned potential PET-OMat"}, "values": {"band_gap_eV": 2.11, "gap_type": "indirect", "valence_top_at": "near k = (0.68, −0.35, 0.25)", "conduction_bottom_at": "zone-boundary point k = (0.5, 0, 0.5)", "least_direct_gap_eV": 2.2, "least_direct_gap_at": "near k = (0.68, −0.33, 0.23)", "band_gap_with_spin_orbit_eV": null}, "ground_state": {"method": "r²SCAN", "program": "dft", "energy_above_hull_meV_per_atom": 0, "band_gap_eV": 0.64, "band_gap_with_spin_orbit_eV": 0.63, "magnetic_order": "ferromagnetic", "kind_of_order_is_decided_in_this_method": false}, "notes_on_the_results": {"notes": ["Both edges belong to the minority spin.", "HSE06 with spin–orbit coupling isn't set up here for magnets. The change that the coupling makes in r²SCAN would leave a gap of 2.10 eV, but what it does to this partly filled shell there needn't hold in HSE06.", "The remaining notes are on the crystal's structure and ground state.", "The magnetic order is undecided, since the lowest states are too close to rank with confidence."]}, "run_times": {"this_property": ["HSE06 single point with band energies (10 atoms, 4×4×4 k-mesh, bands at 2 k-points, spin-polarised): 23 s on 16 vCPUs (AMD EPYC)."]}}